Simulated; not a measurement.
{"material": "amorphous SiO₂/largely crystalline HfO₂ with an oxide layer of 75% Mg and 25% Ta", "family": "dipole layers between amorphous silica and largely crystalline hafnia", "design": {"dopant": "Mg", "codopant": "Ta", "share": 25}, "added_cations_1e14_per_cm2": {"Mg": 5.44, "Ta": 1.81}, "method": "Learned potentials made this structure. NEP89 quenched the two films, and PET-MAD relaxed them, and then, with every mass set to 25 u, melted the middle of the stack at 5000 K, held it at 3200 K for 4.5 ps, cooled it to 1400 K in 9 ps and then to 100 K, and relaxed it. r²SCAN at 500 eV (PAW, Γ point, dipole correction) then relaxed it for up to 12 steps, towards 0.12 eV/Å. Atoms tagged 0 stayed where the potentials put them, and those tagged 2 moved as one body. The undoped stacks' and crystalline oxides' values were calculated beforehand in the DFT code, with the same PAW files. A threshold shift is the vacuum step of a blank, which is the same stack with a layer of HfO₂, less this stack's.", "check_against_measurements": "This method missed its check: for six elements, differences between mean shifts were 0.32 V off, where 0.25 was allowed and predicting no change gives 0.44. That supports a large change's direction, and not its size. The other quantities are unchecked.", "limits": "There is no silicon channel, gate metal or fixed charge, and the layer was put at the interface by hand. The potentials have no explicit long-range electrostatics. PET-MAD's energies favour large dipoles more than r²SCAN's do, so it probably exaggerates differences between layers. The slab's free faces can set its gap. The melt's height is fixed by an assumed volume for each oxide, which the added thickness mostly repeats.", "note": "This is one small glass. Its step scatters from glass to glass by 0.6 to 1.2 V, depending on the layer, so only the mean of many is a prediction. A state's shares are as the DFT code divides it among the atoms, and another division would give other shares.", "zero_of_the_shifts": "The blank only adds HfO₂ to HfO₂, which should shift nothing, yet its vacuum step lies 0.26 ± 0.05 V from that of the stack with no layer, for an unknown cause. So the zero of these shifts is unsure by about that much, and those from the blank were mostly more negative than the measured ones.", "threshold_shift_of_all_cells_V": {"mean": -0.267, "standard_error": 0.081, "cells": 128, "mean_from_the_stack_with_no_layer": -0.003}, "r2SCAN": {"vacuum_step_hafnia_less_silica_eV": -1.155, "slab_gap_eV": 3.934, "highest_filled_state_shares": {"Si": 0.04, "O": 0.94, "Hf": 0.0, "Mg": 0.01, "Ta": 0.0}, "lowest_empty_state_shares": {"Si": 0.01, "O": 0.37, "Hf": 0.11, "Mg": 0.02, "Ta": 0.5}, "threshold_shift_V": -0.629, "largest_force_left_eV_per_angstrom": 0.087, "dopants": {"Mg": {"effective_coordination_number": 3.83, "oxygen_bond_angstrom": 1.986, "share_of_its_oxygens_on_Si": 0.65, "share_of_its_oxygens_on_Hf": 0.4}, "Ta": {"effective_coordination_number": 4.91, "oxygen_bond_angstrom": 1.935, "share_of_its_oxygens_on_Si": 0.18, "share_of_its_oxygens_on_Hf": 0.73}}, "Si_O_Si_bridges": 42, "oxygens_on_one_Si": 12, "O_O_bonds": 0}, "structure_from_the_learned_potentials": {"cell_angstrom": [10.5, 10.5, 29.0], "elements": "Si Si Si O O Si O Si O O O O O Si O Si O Si O O O Si O O Si O O O O O Si Si Si O Si Si O Si O O O O Si O Si O O O O O Si Si O O O Si Si O O O Si O O Si O O O O O O O O O O Hf O Hf Hf Hf O O Hf O O O O O O Hf Hf O Hf Hf O O Hf Hf O O Hf Hf Hf O O O Hf O Hf O Hf Hf O O O O O Hf O O Hf O O O O O O O O O O Hf O O O O O Hf O O Hf O O O Hf O O O Mg Mg O Mg Mg O O Ta Mg O Mg O Ta O O O", "tags": "0111111110000101010111011111001000110011111001111100000000010000100101112111222211211221122121221212212121112212111211221111212112112221212222211111111111111111111", "positions_angstrom": [[6.223, 4.49, 6.745], [6.414, 4.52, 9.81], [8.419, 2.49, 11.021], [4.2, 0.664, 13.016], [6.871, 7.685, 13.796], [1.577, 5.792, 10.775], [1.077, 4.853, 9.564], [10.049, 7.37, 12.128], [0.279, 5.998, 11.756], [4.187, 0.811, 6.094], [7.568, 8.087, 6.196], [6.368, 3.982, 8.273], [7.666, 4.291, 5.997], [2.73, 0.521, 12.245], [9.73, 7.758, 7.677], [1.904, 0.637, 15.148], [4.166, 2.169, 8.288], [6.65, 7.303, 15.358], [9.373, 4.705, 7.931], [8.633, 2.404, 12.585], [0.867, 4.604, 16.132], [4.415, 1.529, 14.362], [4.89, 8.663, 6.549], [1.792, 10.47, 13.601], [8.199, 8.365, 13.237], [5.072, 5.394, 13.005], [6.963, 6.02, 10.132], [6.565, 9.087, 10.686], [3.679, 10.112, 8.388], [10.27, 10.38, 7.405], [7.241, 10.258, 9.687], [9.988, 9.17, 8.418], [6.169, 7.696, 7.005], [6.127, 0.39, 8.57], [6.235, 7.526, 10.189], [4.451, 5.633, 11.601], [9.416, 6.224, 5.647], [9.2, 7.764, 6.142], [9.635, 3.121, 10.124], [2.841, 5.148, 11.555], [6.884, 5.701, 15.511], [0.434, 8.618, 11.616], [1.623, 8.739, 10.491], [8.571, 9.499, 9.096], [10.389, 3.931, 8.944], [4.83, 7.09, 10.921], [7.854, 0.981, 10.58], [7.177, 3.47, 10.704], [2.14, 7.218, 10.282], [8.491, 7.617, 11.762], [9.216, 4.729, 6.301], [3.746, 9.859, 6.768], [6.428, 7.874, 8.628], [5.076, 3.48, 6.139], [2.205, 9.547, 6.227], [0.645, 10.102, 6.071], [0.906, 2.618, 6.402], [0.977, 9.071, 9.039], [0.717, 1.18, 5.599], [4.865, 4.481, 10.423], [3.995, 2.358, 6.668], [5.842, 6.102, 6.706], [2.51, 2.918, 6.276], [4.596, 0.791, 9.051], [4.524, 1.198, 10.557], [0.59, 2.769, 8.022], [10.373, 3.712, 5.725], [2.649, 9.759, 11.182], [10.183, 8.895, 5.376], [10.033, 8.344, 17.696], [5.09, 7.737, 15.705], [2.2, 1.913, 11.729], [9.742, 4.631, 21.802], [8.133, 8.494, 19.463], [7.719, 4.896, 17.287], [3.823, 5.318, 15.914], [0.992, 0.496, 22.095], [6.241, 8.405, 23.191], [2.737, 3.158, 23.194], [6.241, 9.878, 21.802], [2.719, 6.105, 17.888], [9.856, 1.864, 19.432], [6.241, 1.906, 21.609], [1.005, 0.694, 19.929], [3.017, 8.555, 17.594], [4.489, 1.861, 23.567], [0.991, 1.866, 23.567], [4.533, 0.705, 19.979], [6.212, 1.997, 19.554], [9.741, 3.16, 23.194], [2.742, 9.881, 21.808], [9.723, 7.163, 19.418], [6.238, 3.157, 23.193], [1.04, 3.207, 19.737], [0.991, 7.114, 23.567], [9.744, 8.409, 23.196], [4.47, 9.958, 18.334], [2.742, 1.909, 21.608], [4.444, 8.506, 19.762], [4.491, 0.494, 22.093], [4.489, 5.743, 22.087], [8.255, 9.4, 17.586], [6.244, 7.155, 21.605], [4.578, 3.256, 19.497], [7.987, 1.862, 23.565], [0.999, 9.832, 18.149], [4.412, 5.932, 19.901], [2.717, 2.13, 19.445], [7.992, 7.112, 23.56], [0.99, 5.748, 22.091], [6.329, 7.401, 19.509], [0.987, 4.308, 23.62], [7.972, 1.022, 19.973], [2.709, 0.595, 18.104], [10.028, 3.024, 17.803], [4.49, 4.303, 23.615], [0.838, 4.569, 18.117], [2.718, 3.47, 17.781], [9.747, 1.911, 21.61], [2.742, 8.407, 23.194], [3.965, 3.058, 14.388], [7.39, 3.135, 18.355], [1.261, 2.086, 15.265], [7.919, 0.569, 16.399], [7.989, 4.304, 23.616], [7.949, 6.06, 20.004], [9.744, 9.881, 21.807], [1.109, 10.002, 15.992], [9.466, 5.674, 17.948], [6.24, 4.628, 21.802], [2.767, 7.326, 19.541], [5.708, 1.114, 17.76], [4.492, 7.11, 23.56], [2.74, 7.158, 21.607], [9.752, 7.16, 21.608], [1.114, 8.484, 19.639], [7.99, 5.743, 22.089], [0.966, 5.944, 19.847], [2.738, 4.631, 21.805], [7.991, 0.493, 22.094], [4.493, 9.551, 23.619], [7.99, 9.553, 23.619], [0.993, 9.557, 23.624], [4.391, 4.708, 18.084], [6.056, 1.532, 14.67], [8.328, 9.899, 13.417], [6.139, 5.98, 18.021], [5.266, 4.594, 14.733], [0.8, 8.793, 14.439], [8.18, 3.351, 15.863], [10.171, 3.067, 15.824], [2.508, 3.664, 15.63], [2.191, 7.527, 14.873], [3.528, 0.71, 15.49], [3.351, 7.14, 16.177], [7.523, 1.044, 13.27], [5.608, 3.656, 16.671], [3.568, 2.87, 10.777], [9.771, 7.726, 13.737], [6.85, 2.08, 16.438], [6.214, 8.989, 18.047], [7.803, 8.062, 16.172], [9.773, 0.319, 18.136]]}, "structure_after_r2SCAN": {"cell_angstrom": [10.5, 10.5, 29.0], "elements": "Si Si Si O O Si O Si O O O O O Si O Si O Si O O O Si O O Si O O O O O Si Si Si O Si Si O Si O O O O Si O Si O O O O O Si Si O O O Si Si O O O Si O O Si O O O O O O O O O O Hf O Hf Hf Hf O O Hf O O O O O O Hf Hf O Hf Hf O O Hf Hf O O Hf Hf Hf O O O Hf O Hf O Hf Hf O O O O O Hf O O Hf O O O O O O O O O O Hf O O O O O Hf O O Hf O O O Hf O O O Mg Mg O Mg Mg O O Ta Mg O Mg O Ta O O O", "tags": "0111111110000101010111011111001000110011111001111100000000010000100101112111222211211221122121221212212121112212111211221111212112112221212222211111111111111111111", "positions_angstrom": [[6.223, 4.49, 6.745], [6.406, 4.504, 9.81], [8.411, 2.481, 11.021], [4.107, 0.612, 12.99], [6.79, 7.61, 13.715], [1.566, 5.773, 10.781], [1.071, 4.855, 9.557], [9.993, 7.324, 12.099], [0.272, 5.964, 11.77], [4.187, 0.811, 6.094], [7.568, 8.087, 6.196], [6.368, 3.982, 8.273], [7.666, 4.291, 5.997], [2.641, 0.496, 12.227], [9.73, 7.758, 7.677], [1.799, 0.606, 15.109], [4.166, 2.169, 8.288], [6.545, 7.26, 15.284], [9.373, 4.705, 7.931], [8.611, 2.367, 12.589], [0.75, 4.563, 16.066], [4.321, 1.487, 14.324], [4.89, 8.663, 6.549], [1.686, 10.451, 13.561], [8.115, 8.313, 13.175], [5.058, 5.338, 12.98], [6.953, 6.004, 10.118], [6.557, 9.083, 10.679], [3.679, 10.112, 8.388], [10.27, 10.38, 7.405], [7.236, 10.253, 9.681], [9.988, 9.17, 8.418], [6.169, 7.696, 7.005], [6.127, 0.39, 8.57], [6.241, 7.517, 10.188], [4.448, 5.613, 11.581], [9.416, 6.224, 5.647], [9.2, 7.764, 6.142], [9.624, 3.13, 10.127], [2.836, 5.126, 11.544], [6.783, 5.668, 15.481], [0.386, 8.572, 11.597], [1.59, 8.711, 10.491], [8.571, 9.499, 9.096], [10.389, 3.931, 8.944], [4.832, 7.074, 10.914], [7.85, 0.98, 10.564], [7.161, 3.456, 10.714], [2.124, 7.198, 10.283], [8.444, 7.568, 11.7], [9.216, 4.729, 6.301], [3.746, 9.859, 6.768], [6.428, 7.874, 8.628], [5.076, 3.48, 6.139], [2.205, 9.547, 6.227], [0.645, 10.102, 6.071], [0.906, 2.618, 6.402], [0.977, 9.071, 9.039], [0.717, 1.18, 5.599], [4.854, 4.464, 10.407], [3.995, 2.358, 6.668], [5.842, 6.102, 6.706], [2.51, 2.918, 6.276], [4.596, 0.791, 9.051], [4.529, 1.201, 10.557], [0.59, 2.769, 8.022], [10.373, 3.712, 5.725], [2.605, 9.734, 11.176], [10.183, 8.895, 5.376], [9.913, 8.288, 17.632], [4.978, 7.682, 15.618], [2.143, 1.892, 11.69], [9.611, 4.546, 21.731], [8.023, 8.411, 19.402], [7.596, 4.848, 17.257], [3.705, 5.258, 15.841], [0.862, 0.411, 22.024], [6.111, 8.319, 23.121], [2.607, 3.073, 23.123], [6.111, 9.793, 21.732], [2.598, 6.048, 17.806], [9.725, 1.795, 19.36], [6.11, 1.821, 21.538], [0.877, 0.622, 19.858], [2.913, 8.489, 17.515], [4.359, 1.776, 23.496], [0.861, 1.781, 23.496], [4.421, 0.625, 19.912], [6.082, 1.924, 19.491], [9.61, 3.075, 23.123], [2.612, 9.796, 21.737], [9.612, 7.095, 19.344], [6.108, 3.071, 23.123], [0.911, 3.132, 19.674], [0.861, 7.029, 23.497], [9.614, 8.324, 23.125], [4.36, 9.886, 18.269], [2.611, 1.823, 21.538], [4.322, 8.433, 19.696], [4.36, 0.409, 22.023], [4.358, 5.658, 22.016], [8.141, 9.35, 17.536], [6.114, 7.069, 21.534], [4.455, 3.18, 19.423], [7.856, 1.776, 23.494], [0.886, 9.769, 18.1], [4.262, 5.845, 19.835], [2.594, 2.064, 19.381], [7.862, 7.026, 23.49], [0.86, 5.662, 22.02], [6.215, 7.342, 19.449], [0.857, 4.223, 23.55], [7.842, 0.934, 19.891], [2.595, 0.528, 18.052], [9.901, 2.961, 17.73], [4.359, 4.217, 23.544], [0.714, 4.498, 18.047], [2.592, 3.409, 17.721], [9.617, 1.825, 21.54], [2.611, 8.322, 23.123], [3.867, 3.014, 14.322], [7.273, 3.077, 18.31], [1.15, 2.049, 15.216], [7.831, 0.534, 16.336], [7.859, 4.219, 23.546], [7.821, 5.969, 19.925], [9.613, 9.796, 21.736], [1.006, 9.964, 15.943], [9.352, 5.625, 17.875], [6.11, 4.543, 21.731], [2.65, 7.249, 19.473], [5.592, 1.052, 17.689], [4.362, 7.024, 23.49], [2.609, 7.073, 21.536], [9.621, 7.075, 21.537], [0.999, 8.409, 19.574], [7.859, 5.658, 22.019], [0.848, 5.865, 19.775], [2.608, 4.545, 21.734], [7.86, 0.408, 22.023], [4.363, 9.466, 23.548], [7.859, 9.468, 23.549], [0.863, 9.471, 23.553], [4.263, 4.638, 18.021], [5.957, 1.488, 14.624], [8.227, 9.85, 13.356], [6.003, 5.928, 17.969], [5.184, 4.537, 14.709], [0.694, 8.77, 14.391], [8.054, 3.324, 15.808], [10.046, 3.037, 15.736], [2.39, 3.636, 15.547], [2.081, 7.491, 14.792], [3.422, 0.679, 15.45], [3.234, 7.084, 16.095], [7.454, 1.017, 13.239], [5.496, 3.607, 16.618], [3.555, 2.852, 10.808], [9.677, 7.682, 13.698], [6.755, 2.03, 16.395], [6.11, 8.938, 18.008], [7.674, 8.06, 16.09], [9.662, 0.259, 18.071]]}, "run_times": ["melt and quench of 2 cells with the learned potential PET-MAD, 64 runs (163 atoms): 2,509 to 5,820 s each on 4 vCPUs (AMD EPYC, Intel Xeon).", "r²SCAN relaxation, 128 runs (163 atoms): 96 to 949 s each on 16 vCPUs (AMD EPYC, Intel Xeon).", "HSE06 single point, 4 runs (163 atoms): 372 to 1,101 s each on 16 vCPUs (AMD EPYC, Intel Xeon)."]}